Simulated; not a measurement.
{"title": "A matched pair for the selective deposition of Mo: Mo(CO)₆, with Si(nBu)(OH)₃ as the inhibitor, on TiN(100) and on Al₂O₃", "precursor": "Mo(CO)₆ [hexacarbonylmolybdenum]", "inhibitor": "Si(nBu)(OH)₃ [butyltrihydroxysilane]", "co-reactant": "H₂ [hydrogen]", "series": ["Selective deposition: Mo(CO)₆ [hexacarbonylmolybdenum], after each inhibitor, on two surfaces. The first is bare TiN(100), and the second is amorphous Al₂O₃ with 7.2 OH per nm²"], "method": "Plane-wave PAW DFT, on periodic slabs. Learned potentials quenched any glass and proposed the poses and paths, and r²SCAN+rVV10 refined the lowest, so it gives the structures, bond lengths and charges. The other functionals' energies are single points on those structures, with hybrids only where the slab has a gap. A lower pose or path may exist, and only a few sorts of first reaction were searched. On a layer those were up to three sorts at what is left of the surface, and one attack on the inhibitor.", "known_errors": "Such calculations failed our test of whether they predict a measured selectivity. A kinetic rule, which we fixed beforehand, turned their energies into a call of growth on one surface, on the other, or with no selectivity. It was right for 22 of 50 published cases (44%), where always saying “no selectivity” is right for 25. Of the 25 selective cases it got 6 and had 3 backwards, and it called 9 of the other 25 selective. Where all the functionals agreed it was right for 19 of 38. On 24 further cases it got 11, as does that same guess. This tests the slabs, the energies and that rule together, and says nothing of any one energy's accuracy. The simpler comparisons of rates that are given here weren't tested themselves, and neither they nor the methods' agreement should be read as a forecast of whether or where a film grows. Each surface is one small, ideal patch, which is taken to stay as it is. A rate is that of the most reactive site that was found, however scarce, so a face with few such sites can seem as reactive as one with many. Steps, grain boundaries, dirt, later reactions, the precursor's decomposition in the gas and the growth of nuclei are left out, so a ratio of first steps' rates isn't a film's selectivity. This method's transition states missed our check against measurements: r²SCAN+rVV10 put 18 of 19, mostly of small molecules on silicon and metals, lower against the gas than experiments do, and was off by 0.38 eV on average (76% of their mean size, or 3.7 decades in a rate at 250 °C), and rev-vdW-DF2 by 0.30 eV (59%). A second check judged r²SCAN+rVV10's mean errors by pass marks that we fixed beforehand. Its measurements are mostly of small molecules, and its desorptions mostly of weakly bound ones, near 200 K. The 55 free-energy barriers to desorption from metals were 22% off, mostly too high, which passes, but is no better than guessing one value for all (rev-vdW-DF2 was 30% off, mostly too low, and misses). Without Au and Ag r²SCAN+rVV10's error is 32%, which would miss. The 31 on bare oxides and graphite were 18% off, which passes (rev-vdW-DF2 was 29% off, and misses). The 20 prefactors of desorption were 1.5 decades off, mostly too high, which only just passes, but is no better than guessing one value for all. The 16 free-energy barriers to a first reaction on metals were 26% off, mostly too low, which misses (rev-vdW-DF2 was 26% off, mostly too low, and misses). The 14 free-energy barriers to a layer's decomposition on metals were 51% off, mostly too high, which misses, and is no better than guessing one value for all (rev-vdW-DF2 was 50% off, and misses). The worst was four times too high, in a perfect layer that left its fragments no free site, and 3 more layers gave no value. The 10 chances that a precursor reacts at a collision were 4.2 decades off, too high in 8, which misses, and is no better than guessing one value for all (rev-vdW-DF2 was 4.0 decades off, too high in 8, and misses). About half of those references are our estimates from the dose that saturates a face, whereas the calculation is for its best site. The 12 chances that H₂ or CH₄ reacts at a collision with a metal were 1.6 decades off, too high in 12, which passes (rev-vdW-DF2 was 1.0 decades off, too high in 10, and passes). The 43 full layers' densities were 27% off, which misses. On metals the outcome was right for 42 of 43 molecules that react on heating, and 18 of 27 that leave whole, which misses. Another 5 of its slowest cases hadn't ended. No rate was checked for a precursor of Mo, Ru or Hf, on a native oxide, or for any precursor on a layer. The Al₂O₃ slab isn't in its lowest form. The values here count from the slab as it was prepared, unless they say otherwise.", "definitions": "Energies are electronic ones, in eV, with no zero-point term. A binding energy, a top and a reaction energy count from the surface and the molecule apart, and are negative where they lie lower. A reaction's top is its highest saddle, or what stands in for one, and its products may lie higher still. Its barrier is that top above the whole molecule's bound state, as it's given. No barrier was searched between that state and the gas or a path's start, so the desorption barrier is taken as the binding's size. A reaction's values are those of the site where its path was followed, and its product may lie lower at another. A table of the fastest reaction's rates takes each method's own fastest at each temperature. But on a layer each reaction's way in from the gas was followed too, and gives the top where it's the harder step. A layer's loss counts from the intact layer, with any co-reactant apart. It's that of one of the better-held molecules, so a weaker one may go sooner, and the last ones later. A method that has no value for it is given r²SCAN+rVV10's in the fates. Those and the uptakes are a freshly dosed layer's, before any co-reactant. A star marks what is bound to the surface, and ·H a molecule or ligand that has taken up a hydrogen.", "rates": {"about": "Rates are by transition-state theory, from each named method's energies on r²SCAN+rVV10's structures, with a value for each temperature. The spread is the range of the methods' logarithms. rev-vdW-DF2 and optB88-vdW are close kin, so their agreement shows little. Gases are ideal, with their translation, rigid rotation, symmetry number and spin. Calculated vibrations are r²SCAN+rVV10's harmonic ones, of the whole molecule and of the surface's light atoms that it engages. A small imaginary one counts as real, and any under 50 cm⁻¹ is raised to that. Estimated vibrations come from a rule of ours, which turns a gas's rigid motions into soft vibrations and is fitted to calculated ones, so their prefactors are only typical ones. On 919 calculated states, most of them outside that fit, it misses the free energy's thermal part by 12% on average (about 13-fold in a rate at 280 °C), and by far more with bulky ligands, so it's shifted to match a like calculated state where there is one. For a bulky precursor that is bonded or reacting on an insulator's layer, that shift instead comes from fits of ours to how tightly its structure is held, made on about 4,000 calculated states. With each face left out in turn, they miss those states' thermal part by 5% on average (about threefold in a rate at 250 °C). They're less sure in the most crowded states, and at a top that is no saddle. On a conductor's layer the same fits are used, and are less sure, since they were made on insulators. They're corrected there by half of their mean miss on the clean face, for that precursor or else for others. Every site is taken to cover 0.2 nm², to match the calculated one, to ignore its neighbours and to trap each molecule that strikes it while it's empty. Desorption follows from that by detailed balance. “At once” marks a constant over kT/h, about 10¹³ s⁻¹, where this theory fails and no spread is given. A reaction's rate is how fast an unreacted site is converted for good, if that were its only reaction. A product can fall back until its by-product leaves, or until a further step uses it up, which is assumed to take a second. Only the time that a site spends unreacted is counted, so a rate can exceed that step's. A layer's group that leaves as a molecule counts as lost only once it's in the gas. An H atom that splits off an arriving molecule on a metal is assumed not to return. The rate includes the wait for a molecule, so it can't exceed the collisions, and methods that all reach that limit may still differ on the barrier. Tunnelling, other conformers and a weakly bound molecule's free gliding are left out, so the spread isn't the whole error. These are single steps on an ideal face, and not rates of growth.", "celsius": [150, 250, 350], "pressures_Pa": {"precursor": 10, "inhibitor": 100, "co-reactant": 100}}, "surfaces": {"TiN(100)": {"is": "bare TiN(100)", "work_function_eV": {"r²SCAN+rVV10": 2.79}}, "Al₂O₃": {"is": "amorphous Al₂O₃ with 7.2 OH per nm²", "note": "This is one patch of 1.1 nm² of one glass, whose sites differ from each other and from other patches'.", "slab's_band_edges_from_the_vacuum_eV": {"r²SCAN+rVV10": {"highest_filled": -6.72, "lowest_empty": -2.14}, "HSE06-D3(BJ)": {"highest_filled": -7.6, "lowest_empty": -1.92}}}}, "precursor_on_the_clean_surfaces": {"TiN(100)": {"cell": "1.16 nm², 104 atoms before the gas, 3×3 k-points and 540 eV", "whole_molecule": {"held_by": "2 bonds between its C and the face's Ti and 4 bonds between its O and the face's Ti", "shortest_distances_Å": {"its C to the face's Ti": 2.12, "its O to the face's Ti": 2.11}, "its_most_stretched_bond": "Mo–C, by 9%", "bader_charge_of_the_bound_molecule_e": -1.31, "binding_energy_eV": {"r²SCAN+rVV10": -1.66, "rev-vdW-DF2": -1.1, "optB88-vdW": -1.33, "spread": "0.56 eV (34%)"}, "vibrations": "calculated", "desorption": {"log10_prefactor_per_second_at_250_C": 19.5, "log10_rate_constant_per_second": {"r²SCAN+rVV10": [0.3, 4.0, 6.5], "rev-vdW-DF2": [7.0, 9.4, 11.0], "optB88-vdW": [4.2, 7.2, 9.1], "spread": [6.7, 5.4, 4.5]}}}, "fastest_reaction_by_r²SCAN+rVV10_at_250_C": {"equation": "Mo(CO)₆ → Mo(CO)₅* + CO* (one of its paths)", "doubts": ["Some of these results are doubtful; see the notes after them."], "sort": "scission of its Mo–CO bond", "lengths_at_its_top_Å": {"Mo–C, parting": 2.5}, "bader_charge_of_the_gas's_atoms_at_its_end_e": -1.59, "reaction_energy_eV": {"r²SCAN+rVV10": -2.49, "rev-vdW-DF2": -1.81, "optB88-vdW": -2.11, "spread": "0.68 eV (27%)"}, "vibrations": "calculated", "log10_prefactor_per_second_at_250_C": 13.7, "notes_on_the_results": {"doubts": ["Its saddle is DFT's version of a proposed path's top, and wasn't joined to the reactants and the product, so a higher one may lie on the way.", "Its reaction energy is that of a lower form of the product, to which no way was calculated."]}}, "other_reactions": [{"equation": "Mo(CO)₆ → MoC₆O₆*, with new covalent bonds", "no_result": "DFT followed it, but its top, its product or its rate was unsound, so its values are left out. As calculated it wasn't clearly faster than those that are given, though it might be."}, {"equation": "Mo(CO)₆ → Mo(CO)₅* + CO* (one of its paths)", "doubts": ["Some of these results are doubtful; see the notes after them."], "r²SCAN+rVV10": {"reaction_energy_eV": -2.49}, "notes_on_the_results": {"doubts": ["Its saddle is very loose, or another motion's.", "Its reaction energy is that of a lower form of the product, to which no way was calculated."]}}]}, "Al₂O₃": "It isn't given here."}, "inhibitor_on_the_clean_surfaces": {"TiN(100)": {"cell": "1.16 nm², 104 atoms before the gas, 3×3 k-points and 540 eV", "whole_molecule": {"held_by": "1 bond between its Si and the face's N and 3 bonds between its O and the face's Ti", "shortest_distances_Å": {"its Si to the face's N": 1.77, "its O to the face's Ti": 2.15}, "its_most_stretched_bond": "Si–O, by 12%", "bader_charge_of_the_bound_molecule_e": 0.0, "binding_energy_eV": {"r²SCAN+rVV10": -2.17, "rev-vdW-DF2": -1.76, "optB88-vdW": -1.92, "spread": "0.41 eV (19%)"}, "vibrations": "calculated", "desorption": {"log10_prefactor_per_second_at_250_C": 21.5, "log10_rate_constant_per_second": {"r²SCAN+rVV10": [-3.1, 1.6, 4.8], "rev-vdW-DF2": [1.7, 5.5, 8.1], "optB88-vdW": [-0.1, 4.1, 6.9], "spread": [4.8, 3.9, 3.3]}}}, "fastest_reaction_by_r²SCAN+rVV10_at_250_C": {"equation": "Si(nBu)(OH)₃ → C₄H₁₁O₃Si* + H*, by O–H scission, with the H going to the face's N", "doubts": ["Some of these results are doubtful; see the notes after them."], "sort": "scission of its O–H bond at the face's N", "lengths_at_its_top_Å": {"O–H, parting": 1.16, "H–N, forming": 1.37}, "bader_charge_of_the_gas's_atoms_at_its_end_e": -0.38, "reaction_energy_eV": {"r²SCAN+rVV10": -2.06, "rev-vdW-DF2": -1.69, "optB88-vdW": -1.92, "spread": "0.37 eV (18%)"}, "vibrations": "calculated", "log10_prefactor_per_second_at_250_C": 14.3, "notes_on_the_results": {"doubts": ["By r²SCAN+rVV10 at 250 °C its H could return within a second, so its rate holds only if that H is carried off."]}}, "other_reactions": [{"equation": "Si(nBu)(OH)₃ → Si(nBu)(OH)₂* + OH*", "r²SCAN+rVV10": {"reaction_energy_eV": -1.64}, "notes_on_the_results": {"doubts": ["At 250 °C its product mostly falls back."]}}]}, "Al₂O₃": {"cell": "1.11 nm², 111 atoms before the gas, 1×1 k-points and 540 eV", "whole_molecule": {"held_by": "1 bond between its O and the face's Al, 3 hydrogen bonds between its H and the face's O and 1 hydrogen bond between its O and the face's H", "shortest_distances_Å": {"its O to the face's Al": 1.97, "its H to the face's O": 1.73, "its O to the face's H": 1.74}, "its_most_stretched_bond": "Si–O, by 5%", "bader_charge_of_the_bound_molecule_e": -0.04, "binding_energy_eV": {"r²SCAN+rVV10": -2.05, "rev-vdW-DF2": -1.86, "optB88-vdW": -2.11, "HSE06-D3(BJ)": -2.05, "ωB97M-V": -2.02, "spread": "0.25 eV (12%)"}, "vibrations": "calculated", "desorption": {"log10_prefactor_per_second_at_250_C": 21.2, "log10_rate_constant_per_second": {"r²SCAN+rVV10": [-2.1, 2.3, 5.3], "rev-vdW-DF2": [0.1, 4.1, 6.8], "optB88-vdW": [-2.8, 1.8, 4.9], "HSE06-D3(BJ)": [-2.2, 2.3, 5.3], "ωB97M-V": [-1.8, 2.6, 5.6], "spread": [2.9, 2.3, 1.9]}}}, "fastest_reaction_by_r²SCAN+rVV10_at_250_C": {"equation": "O–H* + Si(nBu)(OH)₃ → O–Si(nBu)(OH)₂* + H₂O", "doubts": ["Some of these results are doubtful; see the notes after them."], "sort": "exchange of its OH with the face's O–H", "lengths_at_its_top_Å": {"O–H, parting": 1.15, "H–O, forming": 1.31, "O–Si, forming": 1.79}, "desorption_barrier_of_the_by_product_eV": {"r²SCAN+rVV10": 0.77, "rev-vdW-DF2": 0.68, "optB88-vdW": 0.72, "HSE06-D3(BJ)": 0.71, "ωB97M-V": 0.68, "spread": "0.09 eV (12%)"}, "vibrations": "calculated and estimated", "log10_prefactor_per_second_at_250_C": 12.3, "notes_on_the_results": {"doubts": ["One of its bonds parts where no saddle was located, so its saddle is that of another stage.", "Its top is that of an earlier step, on the one way that DFT traced back from its path's start, and another way might be lower."]}}, "other_reactions": [{"equation": "Si(nBu)(OH)₃ → C₄H₁₁O₃Si* + H*, by O–H scission", "doubts": ["Some of these results are doubtful; see the notes after them."], "r²SCAN+rVV10": {"reaction_energy_eV": -1.57}, "notes_on_the_results": {"doubts": ["At 250 °C its product mostly falls back.", "On its path the molecule comes near its periodic image, so the values include that contact."]}}, {"equation": "OH* + Si(nBu)(OH)₃ → C₄H₁₁O₃Si* + H₂O"}]}}, "inhibitor_layers": {"TiN(100)": {"form": "a layer of SiC₄H₁₁O₃ from Si(nBu)(OH)₃, held by O–Ti bonds (Si(nBu)(OH)₃ → SiC₄H₁₁O₃* + ½ H₂)", "doubts": ["Some of these results are doubtful; see the notes after them."], "molecules_in_the_cell": 10, "molecules_per_nm2": 5.6, "height_Å": 8.9, "bonds_to_the_face": {"O–Ti": {"for_each_molecule": 2.0, "mean_Å": 2.04}}, "share_of_the_face_hidden_from_above": 1.0, "widest_opening_from_above_Å": 0.0, "widest_opening_with_one_missing_Å": 1.0, "energy_of_adding_the_first_eV": {"r²SCAN+rVV10": -2.64, "rev-vdW-DF2": -2.26, "optB88-vdW": -2.54, "spread": "0.38 eV (14%)"}, "loss_by_heat": {"equation": "2 SiC₄H₁₁O₃* → SiC₄H₁₂O₃* + C₄H₁₀ + SiO₃*", "doubts": ["Some of these results are doubtful; see the notes after them."], "reaction_energy_eV": {"r²SCAN+rVV10": 1.38, "rev-vdW-DF2": 1.27, "optB88-vdW": 1.21, "spread": "0.17 eV (12%)"}, "vibrations": "calculated and estimated", "log10_rate_of_crossing_its_top_per_molecule_per_second": {"r²SCAN+rVV10": [-7.1, -3.2, -0.5], "rev-vdW-DF2": [-5.9, -2.2, 0.3], "optB88-vdW": [-6.2, -2.5, 0.1], "spread": [1.2, 1.0, 0.8]}, "notes_on_the_results": {"doubts": ["By r²SCAN+rVV10 at 250 °C its product mostly falls back, so its rate of crossing is an upper limit on its decomposing by this path.", "Bonds other than its own changed too, and the energies include that.", "In 2 SiC₄H₁₁O₃* → SiC₄H₁₂O₃* + C₄H₁₀ + SiO₃* nothing was followed to the gas. Its products lie where the path ended, which may be far above their lowest places. So the molecule may decompose nearly as fast as it crosses that top."]}}, "loss_by_H₂": {"equation": "C₄H₁₁O₃Si* + H₂ → Si(nBu)(OH)₃ + H*", "doubts": ["Some of these results are doubtful; see the notes after them."], "reaction_energy_with_the_by_product_in_the_gas_eV": {"r²SCAN+rVV10": 3.18, "rev-vdW-DF2": 2.7, "optB88-vdW": 3.02, "spread": "0.48 eV (15%)"}, "vibrations": "calculated", "log10_rate_per_molecule_per_second": {"r²SCAN+rVV10": [-30.7, -24.0, -19.5], "rev-vdW-DF2": [-30.7, -24.0, -19.5], "optB88-vdW": [-31.1, -24.4, -19.8], "spread": [0.4, 0.4, 0.3]}, "notes_on_the_results": {"doubts": ["A stretch of its way has no located saddle, and a higher one may lie there."]}}, "notes_on_the_results": {"doubts": ["The program warned of the cell with 6 molecules (density in vacuum).", "The program warned of the cell with 7 molecules (density in vacuum).", "The program warned of the cell with 8 molecules (density in vacuum).", "The program warned of the cell with 9 molecules (density in vacuum).", "The program warned of the cell with 10 molecules (density in vacuum).", "The program warned of the layer with a hole (density in vacuum)."]}}, "Al₂O₃": {"form": "a layer of SiC₄H₁₁O₂ from Si(nBu)(OH)₃, held by Si–O and O–Al bonds, in place of some of the face's H (Si(nBu)(OH)₃ + H* → SiC₄H₁₁O₂* + H₂O)", "doubts": ["Some of these results are doubtful; see the notes after them."], "molecules_in_the_cell": 4, "molecules_per_nm2": 3.6, "height_Å": 5.8, "bonds_to_the_face": {"Si–O": {"for_each_molecule": 1.2, "mean_Å": 1.7}, "O–Al": {"for_each_molecule": 0.2, "mean_Å": 2.0}}, "hydrogen_bonds": {"the face's O–H to its O": {"for_each_molecule": 0.5, "mean_Å": 1.76}, "its O–H to the face's O": {"for_each_molecule": 0.5, "mean_Å": 2.1}}, "share_of_the_face_hidden_from_above": 0.94, "widest_opening_from_above_Å": 1.1, "widest_opening_with_one_missing_Å": 2.8, "face's_protons_left_in_the_cell": {"O–H": 4}, "energy_of_adding_the_first_eV": {"r²SCAN+rVV10": -1.3, "rev-vdW-DF2": -1.08, "optB88-vdW": -1.26, "HSE06-D3(BJ)": -1.36, "ωB97M-V": -1.38, "spread": "0.30 eV (23%)"}, "loss_by_heat": {"equation": "C₄H₁₁O₂Si* + H* → C₄H₁₀ + H₂O₂Si*", "reaction_energy_with_the_by_product_in_the_gas_eV": {"rev-vdW-DF2": -0.34, "optB88-vdW": -0.17, "HSE06-D3(BJ)": -0.3, "ωB97M-V": -0.33}, "vibrations": "calculated", "log10_rate_per_molecule_per_second": {"r²SCAN+rVV10": [-16.4, -10.8, -6.9], "rev-vdW-DF2": [-14.9, -9.6, -5.9], "optB88-vdW": [-14.8, -9.5, -5.8], "HSE06-D3(BJ)": [-18.1, -12.2, -8.1], "ωB97M-V": [-17.3, -11.4, -7.5], "spread": [3.3, 2.7, 2.3]}}, "loss_by_H₂": {"equation": "C₄H₁₁O₂Si* + H₂ → C₄H₁₂O₂Si + H*", "reaction_energy_with_the_by_product_in_the_gas_eV": {"r²SCAN+rVV10": 2.96, "rev-vdW-DF2": 2.77, "optB88-vdW": 3.1, "HSE06-D3(BJ)": 2.92, "ωB97M-V": 2.95, "spread": "0.33 eV (11%)"}, "vibrations": "calculated and estimated", "log10_rate_per_molecule_per_second": {"r²SCAN+rVV10": [-25.4, -18.6, -14.4], "rev-vdW-DF2": [-23.2, -17.5, -14.1], "optB88-vdW": [-27.1, -20.0, -15.3], "HSE06-D3(BJ)": [-24.9, -18.3, -14.2], "ωB97M-V": [-25.3, -19.0, -15.2], "spread": [3.9, 2.5, 1.2]}}, "notes_on_the_results": {"doubts": ["Its first molecule's energy is -1.30 eV in r²SCAN+rVV10, where the separate calculation of its reactions on the clean face gave -0.79, at another site or in another pose or cell."]}}}, "precursor_on_a_full_layer": {"TiN(100)": {"cell": "1.78 nm², with 350 atoms in the slab and its layer, 2×2 k-points and a cutoff of 540 eV", "not_searched": ["The clean face's reaction Mo(CO)₆ → MoC₆O₆*, with new covalent bonds wasn't searched here."], "whole_molecule": {"held_by": "no bond or hydrogen bond, going by distances", "shortest_distances_Å": {"its O to an inhibitor's H": 2.55}, "height_of_its_Mo_above_the_undisturbed_layer's_highest_heavy_atom_Å": 4.0, "bader_charge_of_the_bound_molecule_e": -0.02, "binding_energy_eV": {"r²SCAN+rVV10": -0.32, "rev-vdW-DF2": -0.26, "optB88-vdW": -0.43, "spread": "0.17 eV (53%)"}, "vibrations": "estimated", "desorption": {"log10_rate_constant_per_second": {"r²SCAN+rVV10": ["at once", "at once", "at once"], "rev-vdW-DF2": ["at once", "at once", "at once"], "optB88-vdW": [12.6, "at once", "at once"]}}}}, "Al₂O₃": {"cell": "1.11 nm², with 179 atoms in the slab and its layer, 1×1 k-points and a cutoff of 540 eV", "whole_molecule": {"held_by": "no bond or hydrogen bond, going by distances", "shortest_distances_Å": {"its O to an inhibitor's H": 2.43}, "height_of_its_Mo_above_the_undisturbed_layer's_highest_heavy_atom_Å": 0.6, "bader_charge_of_the_bound_molecule_e": -0.03, "binding_energy_eV": {"r²SCAN+rVV10": -0.61, "rev-vdW-DF2": -0.54, "optB88-vdW": -0.83, "HSE06-D3(BJ)": -0.64, "ωB97M-V": -0.65, "spread": "0.29 eV (48%)"}, "vibrations": "estimated", "desorption": {"log10_prefactor_per_second_at_250_C": 16.4, "log10_rate_constant_per_second": {"r²SCAN+rVV10": [10.5, 11.6, 12.4], "rev-vdW-DF2": [11.4, 12.3, 13.0], "optB88-vdW": [7.9, 9.6, 10.6], "HSE06-D3(BJ)": [10.1, 11.4, 12.2], "ωB97M-V": [10.0, 11.3, 12.1], "spread": [3.5, 2.7, 2.4]}}}, "fastest_reaction_by_r²SCAN+rVV10_at_250_C": {"equation": "[C₄H₁₁O₂Si]* + Mo(CO)₆ → [C₄H₁₁O₂Si]Mo(CO)₅* + CO, where the inhibitor's group is in square brackets", "sort": "an attack at a lone pair of the inhibitor's O", "lengths_at_its_top_Å": {"Mo–C, parting": 2.77, "Mo–O, forming": 2.69}, "reaction_energy_with_the_by_product_in_the_gas_eV": {"r²SCAN+rVV10": 0.45, "rev-vdW-DF2": 0.56, "optB88-vdW": 0.2, "HSE06-D3(BJ)": 0.41, "ωB97M-V": 0.24, "spread": "0.36 eV (80%)"}, "desorption_barrier_of_the_by_product_eV": {"r²SCAN+rVV10": 0.22, "rev-vdW-DF2": 0.18, "optB88-vdW": 0.29, "HSE06-D3(BJ)": 0.1, "ωB97M-V": 0.15, "spread": "0.19 eV (86%)"}, "vibrations": "calculated and estimated", "log10_prefactor_per_second_at_250_C": 11.6}, "other_reactions": [{"equation": "Mo(CO)₆ → Mo(CO)₅* + CO", "doubts": ["Some of these results are doubtful; see the notes after them."], "r²SCAN+rVV10": {"reaction_energy_with_the_by_product_in_the_gas_eV": 1.22}, "notes_on_the_results": {"doubts": ["Other bonds changed too, or an inhibitor was pushed up, and the energies include that."]}}]}}, "precursor_on_a_layer_with_one_molecule_missing": {"TiN(100)": {"cell": "1.78 nm², with 331 atoms in the slab and its layer, 2×2 k-points and a cutoff of 540 eV", "not_searched": ["The clean face's reaction Mo(CO)₆ → MoC₆O₆*, with new covalent bonds wasn't searched here."], "whole_molecule": {"held_by": "no bond or hydrogen bond, going by distances", "shortest_distances_Å": {"its O to an inhibitor's H": 2.53}, "height_of_its_Mo_above_the_undisturbed_layer's_highest_heavy_atom_Å": 1.9, "bader_charge_of_the_bound_molecule_e": -0.03, "binding_energy_eV": {"r²SCAN+rVV10": -0.63, "rev-vdW-DF2": -0.51, "optB88-vdW": -0.8, "spread": "0.29 eV (46%)"}, "vibrations": "estimated", "desorption": {"log10_prefactor_per_second_at_250_C": 16.4, "log10_rate_constant_per_second": {"r²SCAN+rVV10": [10.3, 11.5, 12.2], "rev-vdW-DF2": [11.7, 12.6, "at once"], "optB88-vdW": [8.2, 9.8, 10.8], "spread": [3.5, 2.8, null]}}}}, "Al₂O₃": {"cell": "1.11 nm², with 162 atoms in the slab and its layer, 1×1 k-points and a cutoff of 540 eV", "whole_molecule": {"held_by": "no bond or hydrogen bond, going by distances", "shortest_distances_Å": {"its O to an inhibitor's Si": 3.37}, "height_of_its_Mo_above_the_undisturbed_layer's_highest_heavy_atom_Å": -2.3, "bader_charge_of_the_bound_molecule_e": -0.04, "binding_energy_eV": {"r²SCAN+rVV10": -0.82, "rev-vdW-DF2": -0.72, "optB88-vdW": -1.1, "HSE06-D3(BJ)": -0.92, "ωB97M-V": -0.88, "spread": "0.38 eV (46%)"}, "vibrations": "estimated", "desorption": {"log10_prefactor_per_second_at_250_C": 16.4, "log10_rate_constant_per_second": {"r²SCAN+rVV10": [7.9, 9.6, 10.7], "rev-vdW-DF2": [9.2, 10.6, 11.5], "optB88-vdW": [4.6, 6.9, 8.4], "HSE06-D3(BJ)": [6.8, 8.6, 9.9], "ωB97M-V": [7.3, 9.1, 10.2], "spread": [4.6, 3.7, 3.1]}}}, "fastest_reaction_by_r²SCAN+rVV10_at_250_C": {"equation": "[C₄H₁₁O₂Si]* + Mo(CO)₆ → [C₄H₁₁O₂Si]Mo(CO)₅* + CO, where the inhibitor's group is in square brackets", "sort": "an attack at a lone pair of the inhibitor's O", "lengths_at_its_top_Å": {"Mo–C, parting": 2.86, "Mo–O, forming": 2.69}, "reaction_energy_with_the_by_product_in_the_gas_eV": {"r²SCAN+rVV10": 0.16, "rev-vdW-DF2": 0.22, "optB88-vdW": -0.11, "HSE06-D3(BJ)": 0.1, "ωB97M-V": 0.04, "spread": "0.33 eV (206%)"}, "desorption_barrier_of_the_by_product_eV": "The products lie under 0.1 eV higher apart than where the path ended, which may be a strained state.", "vibrations": "calculated and estimated", "log10_prefactor_per_second_at_250_C": 12.3, "notes_on_the_results": {"doubts": ["The search met a form of the layer that lies 0.23 eV below the one that it was given, and its energies count from that."]}}, "other_reactions": [{"equation": "Mo(CO)₆ → Mo(CO)₅* + CO", "r²SCAN+rVV10": {"reaction_energy_with_the_by_product_in_the_gas_eV": 0.6}, "notes_on_the_results": {"doubts": ["The search met a form of the layer that lies 0.23 eV below the one that it was given, and its energies count from that."]}}], "notes_on_the_results": {"doubts": ["The search met a form of the layer that lies 0.23 eV below the one that it was given, and its energies count from that."]}}}, "comparison": {"about": "These are calculated steps on ideal slabs, and no forecast of whether or where a film grows, even where the methods agree. A rule that we built on such steps called 22 of 50 published cases of selective deposition rightly (44%), where always saying “no selectivity” gets 25. What follows comes from the same states as the rates above. The precursor's uptake is how often an empty site gains it for at least a second. Where the bound molecule stays that long, every collision is assumed to count, less any that a calculated saddle before that state turns back. Otherwise it's the collisions times the chance of its likeliest reaction that leaves its central atom there. It has a range where a product can fall back or carry that atom off, or where the whole molecule, if it ignored its neighbours, would fill most sites but leaves within a second, as the further step that uses that state up takes a second or no time. Where r²SCAN+rVV10 has a by-product leave within that second, its calculated exit is the further step, and gives no range. By our own criterion the inhibitor stays where a lone molecule takes the layer's form within 100 s at 100 Pa, and then can't return to the gas within a second. A form that loses an H to a metal, or an acidic one to a bare metallic nitride's N or a metal's adsorbed O (whose hop to the metal is assumed), stays instead unless it's over 0.2 eV uphill in free energy, with that H adsorbed or gone as H₂ at 0.1 Pa, and always where we lack the H's energy. The layer is then taken to be complete, unless heat removes one of its molecules, or takes one over the top of a scission on a metal (other than a β hydrogen's), within a second, which may only thin it, and the precursor then has no rate. Nor has it where a form that wouldn't last crosses such a top, or loses one of two fragments other than H, sooner than it returns to the gas. Otherwise, where no form stays the surface is taken to be clean, though a few molecules may still break there, and where only another form does, whose layer wasn't calculated, the precursor has no rate. A layer is full by our own cut-off on what a further molecule gains, and a missing molecule's site is as it was before the inhibitor came. Further bonds, cross-links and reactions of a molecule's leftover ligands are left out, and only a few sorts of loss were searched. A form that has given off a by-product is assumed not to return, though on a hydroxylated oxide it might, by taking a neighbouring OH's proton.", "the_inhibitor's_fate": {"TiN(100)": {"r²SCAN+rVV10": ["stays", "stays", "stays"], "rev-vdW-DF2": ["stays", "stays", "thins or decomposes"], "optB88-vdW": ["stays", "stays", "thins or decomposes"]}, "Al₂O₃": {"r²SCAN+rVV10": ["stays", "stays", "stays"], "rev-vdW-DF2": ["stays", "stays", "stays"], "optB88-vdW": ["stays", "stays", "stays"], "HSE06-D3(BJ)": ["stays", "stays", "stays"], "ωB97M-V": ["stays", "stays", "stays"]}}, "at_250_C": {"the inhibitor": "By r²SCAN+rVV10, on TiN(100) the inhibitor stays, and on Al₂O₃ it stays. On TiN(100) the layer's form lasts only if the H that it loses is carried off. On TiN(100) each of its molecules keeps a reactive group on its Si, whose further reactions are left out. On Al₂O₃ each of its molecules keeps a reactive group on its Si, whose further reactions are left out."}}, "run_times": {"about": "Measured hours of all the calculations that this pair draws on, most of which other records share. A card is a GPU.", "programs": ["dft", "dft", "PET-MAD-S 1.6.0", "simple-dftd3 1.7"], "r²SCAN+rVV10": {"core_hours": 3188.02}, "rev-vdW-DF2": {"core_hours": 193.97}, "optB88-vdW": {"core_hours": 265.7}, "HSE06-D3(BJ)": {"core_hours": 60.09, "card_hours": 0.01}, "ωB97M-V": {"core_hours": 169.88, "card_hours": 0.02}, "searches, and other runs": {"core_hours": 1707.98, "card_hours": 0.37}}}